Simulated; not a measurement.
{"formula": "CaYMgIn", "space_group": "F-43m", "property": "relaxed structure and formation energy", "method": {"name": "r²SCAN", "program": "dft", "known_error": "On alloys and other crystals with few anions or none in our tests, it missed measured formation enthalpies by 0.05 eV per atom and volumes by 1.5% on average. Its competing phases and elements may have used any of our builds. Put on one zero, their energies agreed within 0.13 meV per atom in nine of ten, but about one magnetic run in fifty ended in another state."}, "notes": ["A learned potential took the relaxation's first steps, and DFT finished it. No distortion of lower symmetry was looked for, except any that an order of spins or orbitals brings, so the crystal may be unstable against one.", "The hull is built from a list of measured and predicted phases of these elements, in the same method. Most of those were relaxed by a learned potential and then loosely by DFT, which in a few left the potential's cell as it was.", "In our tests the cohesive energies of 22 transition metals missed by 0.4 eV per atom on average, and a compound carries its elements' errors in proportion.", "The states at the Fermi level are averaged over about 0.1 eV.", "Our list of phases has no other structure of this formula, so none was compared."], "values": {"formation_energy_eV_per_atom": -0.384, "energy_above_hull_meV_per_atom": 37, "cohesive_energy_eV_per_atom": 2.96, "band_gap_eV": 0.0, "states_at_fermi_level_per_eV_per_atom": 0.44, "unenhanced_sommerfeld_coefficient_mJ_per_K2_per_mol_of_atoms": 1.03, "density_g_per_cm3": 4.03, "volume_Å3_per_atom": 27.6, "magnetic_order": "none", "dimensions_of_bonding": 3, "is_polar": false, "nearest_neighbours_Å": {"Ca–In": 3.3, "Ca–Mg": 3.3, "Y–Mg": 3.3}, "neighbours": {"Ca": "4 Mg at 3.30 Å, 4 In at 3.30 Å and 6 Y at 3.81 Å", "Y": "4 Mg at 3.30 Å, 4 In at 3.30 Å and 6 Ca at 3.81 Å", "Mg": "4 Y at 3.30 Å and 4 Ca at 3.30 Å", "In": "4 Ca at 3.30 Å and 4 Y at 3.30 Å"}, "shortest_distances_of_other_pairs_Å": {"Mg–In": 3.81}, "lowest_mixture_of_other_formulas": [{"formula": "CaYIn", "space_group": "P6_3/mmc", "share_of_atoms": 0.5, "formation_energy_eV_per_atom": -0.513, "structure_is_from": "OQMD"}, {"formula": "CaMg2", "space_group": "P6_3/mmc", "share_of_atoms": 0.25, "formation_energy_eV_per_atom": -0.131, "structure_is_from": "the Materials Project"}, {"formula": "YMgIn", "space_group": "P-62m", "share_of_atoms": 0.25, "formation_energy_eV_per_atom": -0.524, "structure_is_from": "the Materials Project"}], "energy_above_that_mixture_meV_per_atom": 37}, "structure": {"cell": {"a": 7.615}, "sites": [["Ca", "4a", 0, 0, 0], ["Y", "4b", 0.5, 0.5, 0.5], ["Mg", "4c", 0.25, 0.25, 0.25], ["In", "4d", 0.75, 0.75, 0.75]], "relaxed_in": "r²SCAN", "before_relaxation": {"source": "a calculated one from the Alexandria database", "space_group": "F-43m", "cell": {"a": 7.63}, "sites": [["Ca", "4a", 0, 0, 0], ["Y", "4b", 0.5, 0.5, 0.5], ["Mg", "4c", 0.25, 0.25, 0.25], ["In", "4d", 0.75, 0.75, 0.75]]}}, "notes_on_the_results": {"notes": ["The formation energy is relative to fcc Ca, hcp Y (ferromagnetic in r²SCAN, unlike the real metal; the moments lower that metal by about 40 meV per Y atom), hcp Mg and tetragonal In.", "No lower state came from starting with parallel or opposed spins."]}, "run_times": {"relaxation_and_ground_state": ["The learned potential PET-MAD, first guess at the structure, which DFT may not use (4 atoms): 14 s on 4 vCPUs (Intel Xeon).", "r²SCAN single point, 8 runs: from 5 s (4 atoms, 7×7×7 k-mesh, light settings) to 20 s (8 atoms, 256 k-points, spin-polarised, light settings) on 4 vCPUs (AMD EPYC), summing to 84 s.", "r²SCAN relaxation, 2 runs (4 atoms): 6 s (7×7×7 k-mesh, 2 steps) and 20 s (2,000 k-points, 4 steps) on 4 vCPUs (AMD EPYC).", "r²SCAN single point with band energies (4 atoms, 432 k-points, bands at 72 k-points): 12 s on 4 vCPUs (AMD EPYC).", "Together these used 9.1 vCPU-minutes."]}}